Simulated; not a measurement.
{"formula": "BaGa2", "space_group": "Imma", "property": "Bader charges", "method": {"name": "r²SCAN, with Bader's analysis of the density", "program": "our DFT code", "known_error": "In our tests on over 100 crystals, our DFT code's and VASP's mean charges of an element differed by 0.01 e in the median, and by about 0.3 e at most, in perchlorates, where our DFT code's match a calculation with all the electrons."}, "notes": ["A Bader charge is not an oxidation state: in a salt it's usually smaller, and in an alloy it also counts how the atoms share the space.", "Our own script averages the atoms' charges, and gives any maximum of the density on a bond between two like atoms of a non-metal or metalloid to those atoms.", "Electrons between the atoms, as in an electride, count as an atom's unless the density has a maximum there."], "caution": "The crystal's structure or ground state is in some doubt; see the notes after the results.", "structure": {"cell": {"a": 4.907, "b": 8.164, "c": 7.739}, "sites": [["Ba", "4e", 0, 0.25, 0.0587], ["Ga", "8h", 0, 0.0775, 0.6581]], "relaxed_in": "r²SCAN", "starting_structure": "a calculated one from the Alexandria database"}, "values": {"mean_charges_e": {"Ba": 1.13, "Ga": -0.57}, "mean_basin_volumes_Å3": {"Ba": 27.3, "Ga": 25.1}}, "ground_state": {"method": "r²SCAN", "program": "our DFT code", "energy_above_hull_meV_per_atom": 36, "magnetic_order": "none"}, "notes_on_the_results": {"notes": ["The remaining notes are on the crystal's structure and ground state.", "The crystal lies 36 meV per atom above another structure of this formula, one from the Materials Project in space group P6/mmm."]}, "run_times": {"this_property": ["Our DFT code, r²SCAN single point with Bader charges (6 atoms, 576 k-points): 18 s on 4 vCPUs (Intel Xeon)."]}}